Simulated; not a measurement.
{"formula": "MgSO3", "space_group": "Pnma", "property": "band gap", "method": {"name": "HSE06, without phonons or spin–orbit coupling, but for the values that name the coupling", "program": "dft"}, "notes": ["HSE06's band edges were sought on its k-mesh, at points where the ground state's bands lie at or near their edges, and where its own levels pointed to a narrower gap. So a place that symmetry doesn't fix is usually taken from those bands, and is only rough.", "Coordinates of k are in the reciprocal axes of the conventional cell."], "caution": "The crystal's structure or ground state is in some doubt; see the notes after the results.", "structure": {"cell": {"a": 9.533, "b": 5.811, "c": 4.596}, "sites": [["Mg", "4c", 0.2181, 0.25, -0.1111], ["S", "4c", 0.391, 0.25, 0.3782], ["O", "4c", 0.0467, 0.25, 0.1439], ["O", "8d", 0.1632, 0.549, 0.6871]], "relaxed_in": "r²SCAN", "starting_structure": "a calculated one from the Alexandria database"}, "values": {"band_gap_eV": 6.64, "gap_type": "indirect", "valence_top_at": "near k = (0.06, 0.03, 0.45)", "conduction_bottom_at": "Γ", "least_direct_gap_eV": 7.0, "least_direct_gap_at": "Γ", "band_gap_with_spin_orbit_eV": 6.64}, "ground_state": {"method": "r²SCAN", "program": "dft", "energy_above_hull_meV_per_atom": 124, "band_gap_eV": 5.53, "magnetic_order": "none"}, "notes_on_the_results": {"notes": ["Spin–orbit coupling doesn't change the gap in r²SCAN on this structure, and so is taken not to change HSE06's.", "The remaining notes are on the crystal's structure and ground state.", "The crystal's relaxation moved far from the starting structure.", "Another structure of this formula, one from the Materials Project in space group R-3, lies 48 meV per atom below the crystal."], "on_the_method": {"known_error": "In our tests on 19 crystals other than halides to which it gave over 6 eV, HSE06 missed the measured gap, mostly an edge of absorption, by 0.65 eV on average, and was usually too narrow."}}, "run_times": {"this_property": ["HSE06 single point with band energies (20 atoms, 24 k-points, bands at 5 k-points): 24 s on 16 vCPUs (Intel Xeon).", "r²SCAN+SOC single point with band energies (20 atoms, 36 k-points, with a search for the band edges over many further k-points): 15 s on 16 vCPUs (Intel Xeon).", "Together these used 10 vCPU-minutes.", "Of these, the runs added for a study of the band edges with spin–orbit coupling (methods run: r²SCAN+SOC) used 4.0 vCPU-minutes.", "A calculation may also rest on runs that weren't added for it."]}}